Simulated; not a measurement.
{"formula": "Ba3Co(CN)3", "space_group": "P6_3/m", "property": "effective masses", "method": {"name": "r²SCAN without spin–orbit coupling or phonons, as the bare bands' conductivity masses, averaged over each edge's carriers at 300 K", "program": "The DFT code and BoltzTraP2 26.3.1", "known_error": "We have no test on the edges of a gap that may lie between d levels, whose masses depend strongly on the functional."}, "notes": ["A carrier's mass is the harmonic mean over directions.", "The distance to the next band is the least at one k-point, among the states within 0.1 eV of the edge."], "values": {"electron_mass_mₑ": 1.0, "electron_masses_by_direction_mₑ": {"in the ab plane": 0.91, "along c": 1.4}, "electron_density_of_states_mass_mₑ": 1.0, "effective_density_of_conduction_states_at_300_K_per_cm3": 2.6e+19, "conduction_bottom_at": "Γ", "distance_to_the_next_conduction_band_eV": 0.48, "hole_mass_mₑ": 1.7, "hole_masses_by_direction_mₑ": {"in the ab plane": 3.5, "along c": 0.82}, "hole_density_of_states_mass_mₑ": 5.1, "effective_density_of_valence_states_at_300_K_per_cm3": 2.9e+20, "valence_top_at": "H", "distance_to_the_next_valence_band_eV": 0.0}, "structure": {"cell": {"a": 9.069, "c": 5.775}, "sites": [["Ba", "6h", 0.3775, 0.0691, 0.25], ["Co", "2c", "1/3", "2/3", 0.25], ["C", "6h", 0.156, 0.6941, 0.25], ["N", "6h", 0.0317, 0.7155, 0.25]], "relaxed_in": "r²SCAN", "starting_structure": "a calculated one from the Materials Project"}, "ground_state": {"method": "r²SCAN", "program": "dft", "energy_above_hull_meV_per_atom": 0, "magnetic_order": "none"}, "notes_on_the_results": {"notes": ["Two bands meet at the valence top.", "The remaining notes are on the crystal's structure and ground state.", "At its size, the gap in r²SCAN is typically 20 to 40% too narrow, by our tests, and can be under half the real one."]}, "run_times": {"this_property": ["r²SCAN single point with band energies, 6 runs (20 atoms, 96 k-points): from 12 s (bands at 20 k-points) to 30 s (bands at 320 k-points) on 16 vCPUs (AMD EPYC), summing to 2.2 min.", "r²SCAN single point with band energies (20 atoms, 96 k-points, bands at 1 k-point): 20 s on 4 vCPUs (AMD EPYC).", "BoltzTraP2, band interpolation and Boltzmann transport (20 atoms, 5 bands, 638 irreducible k-points): 19 s on 4 vCPUs (AMD EPYC).", "Together these used 38 vCPU-minutes."]}}